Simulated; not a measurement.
{"formula": "In2Cr3F8", "space_group": "P-1", "property": "surface energy and band edges", "of": {"face": "(0 1 -1)", "termination": "In (out of InF), with F at 2.21 Å, F at 2.91 Å, Cr at 3.19 Å, InF at 3.57 Å, F at 3.76 Å, Cr at 3.87 Å, F at 3.98 Å, F (out of InF) at 4.18 Å and Cr at 4.55 Å beneath it as cut"}, "method": {"name": "r²SCAN+U+rVV10 (U = 1 eV on Cr) on a slab", "program": "dft", "known_error": "Magnets with a gap are untested, and on ten faces of other crystals ionisation energies were on average 0.8 eV too low in r²SCAN and 0.4 eV off in HSE06, and up to 1.7 and 1.1 too low. No slab in those tests had a U."}, "notes": ["The slab was started in the crystal's magnetic order, and no other was tried at the face.", "Layers, chains or molecules can stay where the learned potential left them, with forces under the limit, so the outer atoms' moves are unsure.", "The moments are sizes, for each element's outermost atoms, however deep those lie. Each is within a sphere whose radius is about 0.4 of its atom's shortest bond, so a change in that bond at the face changes the value by that alone.", "The cut isn't flat, but goes round some atoms.", "The cut breaks 6.6 In–F (2.25 to 2.53 Å) bonds per nm², for the two new faces together.", "In the slab's middle, the orbitals that have a U started from the crystal's own filling. Near its faces they went on from a thinner slab's, which had started from that too. The free atoms were slightly shaken. The outer ions' other fillings weren't searched, and one may lie lower.", "The slab is bare and stoichiometric. A learned potential (PET-OMat) chose its cut and starting positions, from which r²SCAN+U+rVV10 relaxed it, with its middle held. A reconstruction may have been missed.", "The remaining notes are on the crystal's structure and ground state.", "In our tests on five chlorides and bromides, the gap in r²SCAN with a U was up to 1.5 eV too narrow. We have tested no fluoride, whose gap may be several eV too narrow.", "r²SCAN+U+rVV10 can choose the wrong magnetic order, or give one to a crystal that really has none."], "caution": "Some of these results are doubtful; see the notes after them.", "values": {"surface_energy_J_per_m2": 0.24, "ionisation_energy_eV": 4.53, "electron_affinity_eV": 2.86, "gap_at_face_eV": 1.67, "tensile_surface_stress_averaged_over_directions_N_per_m": 0.3, "outer_atoms_move_out_from_slab_middle_A": {"In": -3.34}, "moment_within_spheres_of_topmost_atoms_μB": {"Cr": 2.98}, "their_moment_within_spheres_in_the_crystal_μB": {"Cr": 2.86}}, "structure": {"cell": {"a": 5.44, "b": 5.856, "c": 7.681, "alpha": 66.29, "beta": 84.86, "gamma": 77.6}, "sites": [["In", "2i", 0.0996, 0.678, 0.5995], ["Cr", "1a", 0, 0, 0], ["Cr", "2i", 0.4672, 0.2513, 0.0614], ["F", "2i", 0.203, 0.8902, 0.8048], ["F", "2i", 0.1727, 0.3642, 0.9003], ["F", "2i", 0.3339, 0.8628, 0.1306], ["F", "2i", 0.2896, 0.3027, 0.2722]], "relaxed_in": "r²SCAN+U+rVV10 (U = 1 eV on Cr)", "starting_structure": "a calculated one from the Alexandria database", "slab": {"atoms": 156, "thickness_A": 21.5, "surface_cell": {"a": 10.88, "b": 11.74, "gamma": 72.7}}}, "ground_state": {"method": "r²SCAN+U+rVV10", "program": "dft", "energy_above_hull_meV_per_atom": 148, "magnetic_order": "antiferromagnetic"}, "notes_on_the_results": {"notes": ["Relaxing moves In atoms by up to 5.0 Å, so the values are of a face that has rearranged, and may no longer end as it was cut.", "A calculation of the band edges in HSE06 failed.", "Another cut of this face, which the learned potential puts about as low or lower, wasn't calculated to the end or failed a check.", "The remaining notes are on the crystal's structure and ground state.", "The crystal's relaxation moved far from the starting structure.", "The lowest calculated mixture of competing phases rests on the fitted energy of Cr, with which that metal's compounds are usually off by 0.1 eV for each of its atoms, and seldom by over 0.3. Alloys and other metal-rich compounds of Cr are left out in r²SCAN+U+rVV10, and one of them might lower the mixture."]}, "run_times": {"this_property": ["The learned potential PET-OMat, first guess at the structure, which DFT may not use (26 atoms): 16 s on 4 vCPUs (AMD EPYC).", "The learned potential PET-OMat, screening and relaxations of candidate slabs, 5 runs: from 9 s (at most 96 atoms) to 10 min (at most 200 atoms, 5 faces) on 16 vCPUs (AMD EPYC), summing to 23 min.", "r²SCAN+U+rVV10 relaxation in a fixed cell, 10 runs (spin-polarised): from 50 s (26 atoms, 28 k-points, 6 steps) to 18 min (104 atoms, 4 k-points, cell with vacuum, 21 steps) on 16 vCPUs (AMD EPYC), summing to 61 min.", "r²SCAN+U+rVV10 single point, 13 runs (spin-polarised): from 17 s (26 atoms, 32 k-points) to 4.7 min (156 atoms, 4 k-points, cell with vacuum) on 16 vCPUs (AMD EPYC), summing to 23 min.", "r²SCAN+U+rVV10 single point with band energies, 4 runs (spin-polarised): from 12 s (26 atoms, 24 k-points, bands at 1 k-point) to 15 min (156 atoms, 4 k-points, bands at 14 k-points, cell with vacuum) on 16 vCPUs (AMD EPYC), summing to 28 min.", "HSE06 single point with band energies (26 atoms, 24 k-points, bands at 2 k-points, spin-polarised): 61 s on 32 vCPUs (AMD EPYC).", "HSE06 single point, unfinished (52 atoms, 6 k-points, spin-polarised, cell with vacuum): 20 h on 16 vCPUs (AMD EPYC).", "HSE06 single point (78 atoms, 4 k-points, spin-polarised, cell with vacuum): 87 min on 32 vCPUs (AMD EPYC).", "HSE06 single point, out of memory (104 atoms, 4 k-points, spin-polarised, cell with vacuum): 17 s on 16 vCPUs (AMD EPYC).", "Together these used 403 vCPU-hours.", "These runs were for 4 cuts of its faces together."]}}